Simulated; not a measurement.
{"reaction": "SiMe(NH2)3 → Si(NH2)3 + Me", "what": "Loss of Me from triamino(methyl)silane as a radical, in the gas", "ligands": {"Me": "methyl", "NH2": "amido"}, "about": "Each species is calculated as one uncharged molecule in vacuum, in its lowest form found, whatever its form in a real solid, liquid or vapour. Molecules are chosen to fill series, and some have never been made.", "series": ["Loss of Me from MMe(NH2)3 as a radical, in the gas", "Loss of X from Si(NH2)3X as a radical, in the gas", "Loss of Me from SiMeZ3 as a radical, in the gas", "Loss of Me from SiMeₙ(NH2)₄₋ₙ as a radical, in the gas"], "method": {"program": "The DFT code, in Gaussian basis sets, with all electrons and scalar relativity (X2C).", "structures": "Shapes, conformers and spins were searched with the learned potential OrbMol-v2. The lowest few of each spin were then relaxed in PBE0-D3(BJ), which also gave the harmonic vibrations. That used x2c-TZVPPall on C and H, and the energies' basis on other atoms.", "energies": "Single points on those structures, each with a search for lower electronic states, in x2c-TZVPPall (quadruple zeta from K on) with added diffuse functions, and with no counterpoise correction. Open shells are unrestricted, and so is a singlet where that lowers it. Each species has the spin that is lowest in ωB97M-V, which is the main method. ωB97M(2) is a double hybrid.", "CCSD(T)": "On restricted Hartree–Fock orbitals, in x2c-TZVPPall, plus MP2's change on going to x2c-QZVPPall with added diffuse functions. Hf to Hg instead have cc-pwCVTZ-PP and cc-pwCVQZ-PP, with core potentials. The valence is correlated, with any shells just under it, and the rest is frozen. It isn't extrapolated to a complete basis.", "thermal_terms": "An ideal gas at 1 bar, of rigid rotors with PBE0-D3(BJ)'s unscaled harmonic vibrations. The entropy of modes under about 100 cm⁻¹ is damped by Grimme's formula. Only one conformer counts, so entropies and free energies of floppy molecules are rough. All the methods share these terms, and the spin–orbit shift.", "charges_and_bond_orders": "Intrinsic charges and spin populations come from the DFT code's own form of intrinsic atomic orbitals, and bond orders are Wiberg–Mayer indices in similar orbitals.", "spin_orbit_coupling": "Only degenerate radicals' first-order lowering is counted, from their PBE0 orbitals, or for a free atom from the DFT code's built-in PBE atom."}, "check_against_measurements": "On 36 measured main-group bond enthalpies (nearly all to H, halogens or alkyls, and none of them to Ga or In), ωB97M-V is off by a mean of 10 kJ/mol (3.1%), and passes the marks that were set beforehand. Its changes between like molecules are 18% off, and 40 of the 40 clear ones have the right sign. The other methods' mean errors are PBE0-D3(BJ) 4.7% on 39, r²SCAN-D4 5.4% on 39, ωB97M(2) 3.3%, CCSD(T) 3.3% on 38. Cases that the two ωB97M functionals were probably fitted to don't count for those.", "check_of_the_search": "Of 139 random reactions that were searched again, with 2.5 times the effort and other random starts, 0 of 263 species and 2 of 32 saddles came out over 4 kJ/mol lower. The largest fall in a barrier was 41 kJ/mol (13%). The reaction enthalpies moved by a mean of 0.1 kJ/mol (0.04%). That leaves out 1 whose repeat hadn't ended.", "products_less_reactants": {"enthalpy_at_298_K_kJ_per_mol": {"ωB97M-V": 401.8, "PBE0-D3(BJ)": 378.3, "r²SCAN-D4": 361.0, "ωB97M(2)": 400.8, "CCSD(T)": 393.1}, "agreement": "The 5 values agree on its sign. They span 41 kJ/mol, or 10% of ωB97M-V's.", "its_parts_kJ_per_mol": {"ωB97M-V electronic energy": 417.7, "spin–orbit shift": 0.0, "PBE0-D3(BJ) zero-point energy": -22.1, "heating to 298 K": 6.1}, "PBE0-D3(BJ)_entropy_at_298_K_J_per_mol_K": 166, "ωB97M-V_Gibbs_energy_at_1_bar_kJ_per_mol": {"298 K": 352, "500 K": 318, "700 K": 285}, "D3(BJ)_dispersion's_part_of_PBE0's_value_kJ_per_mol": 7.2}, "the_broken_bond_in_PBE0-D3(BJ)": {"ligand": "Me", "distances_Å": {"Si–C": 1.867}, "bond_order": 0.82, "relaxed_force_constant_N_per_m": 290, "ligand's_intrinsic_charge_e": -0.33, "ligand's_Bader_charge_e": -0.72, "electronic_energy_to_part_the_unrelaxed_fragments_kJ_per_mol": 433, "their_relaxation_afterwards_kJ_per_mol": {"the rest": -3, "the ligand": -36}}, "ceilings_on_the_rate": {"method": "A rough ceiling, as no path was searched: the equilibrium constant, times the rate at which the two products would rejoin if every collision of hard spheres 5 Å across did so, and at most kT/h. A barrier to rejoining, a change of spin or the need to line up makes the real rate lower, perhaps by powers of ten. It's the forward rate alone, in the high-pressure limit, so a small molecule at a reactor's pressure can be far slower, and a surface far faster. The rates aren't checked against measurements, and an error of 10 kJ/mol changes one 8-fold at 300 °C. The methods share their entropies, whose error can be tenfold too, and isn't in the spread.", "200 °C": {"log10_of_the_rate_per_s": {"ωB97M-V": -25.6, "PBE0-D3(BJ)": -23.0, "r²SCAN-D4": -21.1, "ωB97M(2)": -25.5, "CCSD(T)": -24.7}, "spread_across_methods_in_powers_of_ten": 4.5, "in_ωB97M-V": {"set_by": "the products' parting", "ΔH_kJ_per_mol": 402, "log10_of_the_prefactor_of_exp(−ΔH/RT)_per_s": 18.8}}, "300 °C": {"log10_of_the_rate_per_s": {"ωB97M-V": -17.9, "PBE0-D3(BJ)": -15.8, "r²SCAN-D4": -14.2, "ωB97M(2)": -17.8, "CCSD(T)": -17.1}, "spread_across_methods_in_powers_of_ten": 3.7, "in_ωB97M-V": {"set_by": "the products' parting", "ΔH_kJ_per_mol": 402, "log10_of_the_prefactor_of_exp(−ΔH/RT)_per_s": 18.7}}, "400 °C": {"log10_of_the_rate_per_s": {"ωB97M-V": -12.5, "PBE0-D3(BJ)": -10.7, "r²SCAN-D4": -9.3, "ωB97M(2)": -12.4, "CCSD(T)": -11.8}, "spread_across_methods_in_powers_of_ten": 3.2, "in_ωB97M-V": {"set_by": "the products' parting", "ΔH_kJ_per_mol": 401, "log10_of_the_prefactor_of_exp(−ΔH/RT)_per_s": 18.6}}}, "species": [{"species": "SiMe(NH2)3", "name": "triamino(methyl)silane", "formula": "CH9N3Si", "spin": "singlet", "starts_relaxed": {"by the learned potential": 32, "by DFT, until clearly higher": 1}, "in_PBE0-D3(BJ)": {"bonds_to_the_centre": [{"ligand": "Me", "count": 1, "distances_Å": {"Si–C": 1.867}, "bond_order": 0.82, "relaxed_force_constant_N_per_m": 290, "ligand's_intrinsic_charge_e": -0.33}, {"ligand": "NH2", "count": 3, "distances_Å": {"Si–N": 1.723}, "bond_order": 0.85, "relaxed_force_constant_N_per_m": 382, "ligand's_intrinsic_charge_e": -0.39}], "angles_degrees": {"C–Si–N": [105, 119], "N–Si–N": [103, 121]}, "centre's_charge_e": {"intrinsic": 1.48, "Bader": 3.1}, "dipole_moment_D": 0.75, "highest_filled_level_eV": -6.76, "orbital_gap_eV": 6.43, "zero_point_energy_kJ_per_mol": 305.5, "entropy_at_298_K_J_per_mol_K": 362, "strongest_harmonic_infrared_bands_[cm⁻¹,km/mol]": [[357, 189], [403, 205], [433, 171], [928, 226], [939, 192]], "atoms_Å": "Si 0.000 0.000 0.000; C -1.462 -1.079 0.431; H -2.393 -0.619 0.097; H -1.374 -2.057 -0.045; H -1.540 -1.241 1.510; N 1.391 -0.907 0.458; H 2.313 -0.530 0.311; H 1.369 -1.493 1.276; N 0.306 0.382 -1.644; H 0.682 -0.313 -2.265; H -0.275 1.044 -2.128; N -0.340 1.536 0.702; H 0.309 2.299 0.591; H -0.815 1.596 1.587"}}, {"species": "Si(NH2)3", "name": "triamidosilicon", "formula": "H6N3Si", "spin": "doublet", "⟨S²⟩_in_ωB97M-V": 0.752, "starts_relaxed": {"by the learned potential": 32, "by DFT, until clearly higher": 2}, "in_PBE0-D3(BJ)": {"bonds_to_the_centre": [{"ligand": "NH2", "count": 3, "distances_Å": {"Si–N": 1.725}, "bond_order": 0.93, "relaxed_force_constant_N_per_m": 342, "ligand's_intrinsic_charge_e": -0.36}], "angles_degrees": {"N–Si–N": [108]}, "centre's_charge_e": {"intrinsic": 1.09, "Bader": 2.32}, "centre's_intrinsic_spin_population": 0.69, "dipole_moment_D": 0.24, "highest_filled_level_eV": -4.7, "orbital_gap_eV": 3.39, "zero_point_energy_kJ_per_mol": 205.2, "entropy_at_298_K_J_per_mol_K": 333, "strongest_harmonic_infrared_bands_[cm⁻¹,km/mol]": [[404, 176], [425, 224], [890, 250], [1565, 184], [3700, 84]], "atoms_Å": "Si 0.000 0.000 0.000; N -0.754 -1.072 -1.121; H -0.987 -2.013 -0.850; H -1.450 -0.688 -1.741; N -0.451 1.611 -0.423; H -1.261 2.040 -0.007; H 0.289 2.282 -0.558; N 1.708 -0.140 -0.199; H 2.328 0.040 0.574; H 2.051 -0.896 -0.772"}}, {"species": "Me", "name": "methyl radical", "formula": "CH3", "smiles": "[CH3]", "spin": "doublet", "⟨S²⟩_in_ωB97M-V": 0.753}], "run_times": ["search over shapes, conformers and spins, with the learned potential OrbMol-v2, 3 runs (4 to 14 atoms): 14 to 51 s each on 4 vCPUs (AMD EPYC).", "PBE0-D3(BJ) relaxations and vibrations, in the DFT code, 3 runs (4 to 14 atoms): 14 to 93 s each on 4 vCPUs (AMD EPYC, Intel Xeon).", "single points in four functionals, with PBE0's charges and bond orders, in the DFT code, 3 runs (4 to 14 atoms): 15 to 78 s each on 4 vCPUs (AMD EPYC).", "CCSD(T) in a triple-zeta basis, and MP2 in a quadruple-zeta one, in the DFT code (14 atoms): 44 s on 16 vCPUs (AMD EPYC).", "CCSD(T) in a triple-zeta basis, and MP2 in a quadruple-zeta one, in the DFT code (10 atoms): 70 s on 8 vCPUs (AMD EPYC).", "CCSD(T) in a triple-zeta basis, and MP2 in a quadruple-zeta one, in the DFT code (4 atoms): 4 s on 4 vCPUs (AMD EPYC).", "PBE0-D3(BJ) single points of the two unrelaxed fragments, in the DFT code (10 atoms): 8 s on 4 vCPUs (AMD EPYC)."]}